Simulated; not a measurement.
{"formula": "VS2Br2", "space_group": "P-1", "property": "orbital make-up of the electronic states", "method": {"name": "r²SCAN+rVV10, with Löwdin's projections of the states", "program": "our DFT code", "known_error": "In our tests on 61 crystals, our DFT code and VASP agreed within 0.05 eV on a centre and 1 point on a share nine times in ten, but another choice of orbitals often changes a share by 10 to 60% of itself, and typically moves a centre by 0.1 eV, or by 0.3 for an early metal's d and 0.7 for a metal's p."}, "notes": ["Our DFT code projects the states on free atoms' orbitals, made orthogonal by Löwdin's method, and our own script averages over energy, so counts and shares are approximate.", "A shell's centre is the mean energy of the middle 80% of its filled states, over all its element's atoms, and its marks are the means around their 10% and 90% points. Its count includes its share of the bonds, so a formally empty shell has one too.", "Energies are from the valence-band top, and states are counted down to −17 eV. A shell may have gaps between its marks, so its centre is a mean and needn't be a level. Weight in a distant band can pull a mark far out, and the centre too.", "The shares of the highest filled and the lowest empty state are means over any states that are degenerate with them. Those within 0.3 eV can differ, since a flatter band nearby can outweigh that state.", "The rest of the states lies in shells that aren't named, such as most elements' outer s, or in no orbital, as between the atoms. Most metals' empty p shells aren't projected on, so their neighbours' counts and shares take in part of that weight.", "These states are calculated without spin–orbit coupling, which would split Br 4p.", "The remaining notes are on the crystal's structure and ground state.", "Without a U, the gap in r²SCAN+rVV10 of a compound with moments on an open d shell can be several times too narrow.", "r²SCAN+rVV10 can choose the wrong magnetic order, or give one to a crystal that really has none."], "values": {"filled_shells": {"V 3d": {"electrons_per_atom": 3.7, "centre_eV": -1.92, "lower_mark_eV": -5.8, "upper_mark_eV": -0.1}, "S 3p": {"electrons_per_atom": 4.1, "centre_eV": null, "lower_mark_eV": null, "upper_mark_eV": -0.9}, "Br 4p": {"electrons_per_atom": 5.4, "centre_eV": -2.45, "lower_mark_eV": -4.4, "upper_mark_eV": -0.9}}, "shares_within_0.3_eV_of_the_valence_band_top_percent": {"V 3d": 65, "Br 4p": 22, "S 3p": 12, "the rest": 1}, "shares_within_0.3_eV_of_the_conduction_band_bottom_percent": {"V 3d": 68, "Br 4p": 16, "S 3p": 12, "the rest": 3}, "shares_of_the_highest_filled_state_percent": {"V 3d": 70, "Br 4p": 19, "S 3p": 9, "the rest": 1}, "shares_of_the_lowest_empty_state_percent": {"V 3d": 75, "Br 4p": 14, "S 3p": 7, "the rest": 4}}, "structure": {"cell": {"a": 6.498, "b": 6.508, "c": 7.081, "alpha": 88.58, "beta": 112.66, "gamma": 120.31}, "sites": [["V", "2i", 0.1347, 0.3681, 0.0013], ["S", "2i", 0.1455, 0.5602, 0.297], ["S", "2i", 0.2012, 0.7363, 0.883], ["Br", "2i", 0.2397, 0.0829, 0.2343], ["Br", "2i", 0.3453, 0.3282, 0.7662]], "relaxed_in": "r²SCAN+rVV10", "starting_structure": "a calculated one, made by putting other elements into a structure from the Materials Project or the Crystallography Open Database and relaxing it with the learned potential PET-OMat"}, "ground_state": {"method": "r²SCAN+rVV10", "program": "our DFT code", "energy_above_hull_meV_per_atom": 26, "magnetic_order": "antiferromagnetic"}, "notes_on_the_results": {"notes": ["Part of S 3p lies far down, among the s bands, which pull its lower mark down to −7.7 eV, and can pull its centre too, which comes out at −3.91 eV, so neither is given as a value."]}, "run_times": {"this_property": ["Our DFT code, r²SCAN+rVV10 single point with density of states (10 atoms, 100 k-points, 900-point k-mesh for the density of states, spin-polarised): 3.4 min on 16 vCPUs (Intel Xeon)."]}}